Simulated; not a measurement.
{"formula": "RbZnF3", "space_group": "P6_3/mmc", "property": "spin–orbit splittings at the band edges", "method": {"name": "r²SCAN with spin–orbit coupling", "program": "dft", "known_error": "In our tests on 11 semiconductors with no atom heavier than tellurium, r²SCAN's split-off energies were typically 5% under the measured ones (in Carrier and Wei, arXiv:cond-mat/0403409), while its gaps are usually too narrow, and its spin splittings have had only one test against measurement (Sakano et al., arXiv:1205.3005)."}, "notes": ["The bands, and so the gap, were made self-consistent with spin–orbit coupling, with no atom moved.", "The crystal has an inversion, which with time reversal keeps every level twofold, so no band's spins are split.", "The remaining notes are on the crystal's structure and ground state.", "The gap of a halide in r²SCAN is typically 25 to 35% too narrow, by our tests."], "values": {"r²SCAN_gap_without_the_coupling_eV": 5.04, "r²SCAN_gap_with_the_coupling_eV": 5.03, "valence_top_at": "Γ", "conduction_bottom_at": "Γ", "valence_spin_splitting_meV": 0, "valence_spin_splitting_coefficient_α_eV_Å": 0, "conduction_spin_splitting_meV": 0, "conduction_spin_splitting_coefficient_α_eV_Å": 0}, "structure": {"cell": {"a": 5.889, "c": 14.405}, "sites": [["Rb", "2b", 0, 0, 0.25], ["Rb", "4f", "1/3", "2/3", 0.0957], ["Zn", "2a", 0, 0, 0], ["Zn", "4f", "1/3", "2/3", 0.6536], ["F", "6h", 0.5167, 0.0334, 0.25], ["F", "12k", 0.1656, 0.3312, 0.5799]], "relaxed_in": "r²SCAN", "starting_structure": "a measured one from the Crystallography Open Database"}, "ground_state": {"method": "r²SCAN", "program": "dft", "energy_above_hull_meV_per_atom": 0, "magnetic_order": "none"}, "notes_on_the_results": {"notes": ["Without the coupling, neither edge is a threefold level that lies clear of the other bands, so no split-off energy is given."]}, "run_times": {"this_property": ["r²SCAN+SOC single point with band energies (30 atoms, 32 k-points, with a search for the band edges over many further k-points): 19 s on 16 vCPUs (AMD EPYC)."]}}